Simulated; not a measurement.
{"title": "H* → H(g), at a surface P atom on H-covered GaP(001)-2×2", "sort": "desorption of a radical", "process": "epitaxy on GaP from the vapour, or its doping, pretreatment or contamination", "equation": "H* → H(g)", "surface": "H-covered GaP(001)-2×2: rows of P dimers. One atom of each dimer bears H. The site is opposite ends of two neighbouring dimers (P and P), which each bear H. The step takes place at the first of those two atoms. In the equation, * marks a group on the surface.", "series": [{"series": "desorption of a radical, as the crystal changes (reaction: H* → H(g); face: (001)-2×2; cover of the other sites: H; other atom's group: H; at a surface P atom)", "what_changes": "the crystal", "here": "GaP"}, {"series": "desorption of a radical, as the reaction changes (crystal: GaP; face: (001)-2×2; cover of the other sites: H; other atom's group: H; at a surface P atom)", "what_changes": "the reaction", "here": "H* → H(g)"}], "method": {"slab": "The slab has 7 atomic layers, and was built at the bulk's r²SCAN+rVV10 lattice constants. Its lowest two layers are held, as is the underside's ending of H on three dangling bonds in four. The top's reconstruction and cover were chosen, and weren't tested against others. For this record DFT relaxed all but the 28 held atoms of the slab's 72 (Ga₂₄P₃₂H₁₆), in a periodic cell of 10.87 by 10.87 Å at 90° (1.18 nm²) that is 22.5 Å high.", "dft": "Plane-wave PAW DFT in our DFT code, with a cutoff of 510 eV (around which the plane waves fade out), a 2×2 mesh of k-points shifted from Γ by 0.5 and 0.5 of a step, Gaussian smearing of 0.02 eV and a dipole correction. Each gas is one molecule in a box, at the same cutoff. Structures were converged on r²SCAN+rVV10's own forces, to 0.03 eV/Å unless a doubt says otherwise, by our optimiser, in which a learned potential only chooses the next point. Each energy is then a single point with a search for lower electronic states, magnetic ones included. The values in HSE06-D3(BJ), rev-vdW-DF2, RPBE and ωB97M-V are such single points on r²SCAN+rVV10's structures, and not those methods' own minima or saddles. RPBE has no dispersion term, so can put a state that dispersion binds, as it does a large adsorbed molecule, far too high.", "search": "Where a state's sites or forms were searched, that was done with the potential PET-MAD (PET-MAD-S 1.6, learned from r²SCAN without spin), with D3(BJ) added. DFT relaxed the lowest few, and its lowest is given, passing over any that were seen to have split or swapped atoms. A lower form may exist."}, "known_errors": ["Too few measurements were found to check this sort of step. Against the measured barrier to methyl's desorption from GaAs(001), whose face and coverage needn't be ours, r²SCAN+rVV10 was 0.37 eV too low (19% of its size). On the same structures the error was 0.26 eV (13%) in HSE06-D3(BJ), 0.36 eV (18%) in rev-vdW-DF2, 0.74 eV (38%) in RPBE.", "On our structures, mostly of non-metals, VASP's single points repeated 133 of r²SCAN+rVV10's barriers to 0.008 eV on average (1% of their mean size), and 159 reaction energies to 0.012 eV (1%). A finer k-mesh moved such values by under 0.01 eV on average (under 1%), and by 0.17 eV at most.", "Energies are electronic ones, extrapolated to no smearing, with no zero-point, thermal or entropy terms and no spin–orbit coupling. They hold for this slab and coverage, and the slab's size wasn't varied for this case."], "values": [{"quantity": "desorption energy", "definition": "The energy that it takes to break the P–H bond and carry the radical to the gas, with the surface relaxed before and after. No path between the two was calculated.", "eV": {"r²SCAN+rVV10": 3.41, "HSE06-D3(BJ)": 3.47, "rev-vdW-DF2": 3.45, "RPBE": 3.25}, "agreement": "The slab's 3 methods with dispersion agree on the sign, and span 0.06 eV, or 2% of r²SCAN+rVV10's value. RPBE, without dispersion, has the same sign as r²SCAN+rVV10."}], "states": {"about": "All of these are r²SCAN+rVV10's, unless a key names another method. An atom's number is its place in the cell, and a bonded neighbour is any atom within about 1.3 times the sum of the covalent radii, which at a saddle can be a mere contact. Bader's charges are left out where their basins were doubtful, and on a slab with covalent bonds between like atoms, where their signs can mislead. Löwdin's are on another scale, and are too positive by the electrons that their orbitals miss, as their mean shows. Atoms' moments are Hirshfeld's. A slab's gap and edges are those of the whole thin slab at its k-points, surface states and underside included, so they aren't the material's own. Those points omit Γ, so they can overstate even the slab's gap, and serve only to compare states. The dipole is the whole cell's, and is positive where its positive end is on top.", "each": [{"state": "the surface before", "formula": "Ga₂₄P₃₂H₁₆", "forms_relaxed_by_dft": 2, "bonded_neighbours_Å": {"P4": "H71 1.41, P5 2.24, Ga14 2.42, Ga12 2.42", "H71": "P4 1.41"}, "loewdin_charges_e": {"P4": 0.18, "H71": 0.06, "mean of all atoms": 0.03}, "gap_eV": {"r²SCAN+rVV10": 1.9, "HSE06-D3(BJ)": 2.47}, "band_edges_from_the_vacuum_eV": {"r²SCAN+rVV10": {"highest_filled": -5.06, "lowest_empty": -3.16}, "HSE06-D3(BJ)": {"highest_filled": -5.36, "lowest_empty": -2.89}}, "dipole_e_Å": -0.25, "positions_Å": "P4 6.21 4.75 14.85; P5 4.64 6.32 15.16; Ga12 5.27 2.82 13.73; Ga14 8.13 5.70 13.72; H71 6.55 4.43 16.18"}, {"state": "the surface after", "formula": "Ga₂₄P₃₂H₁₅", "forms_relaxed_by_dft": 2, "bonded_neighbours_Å": {"P4": "P5 2.16, Ga14 2.40, Ga12 2.40"}, "loewdin_charges_e": {"P4": 0.06, "mean of all atoms": 0.03}, "moments_muB": {"cell": 1.0, "P4": 0.48, "P5": 0.17}, "gap_eV": {"r²SCAN+rVV10": 0.58, "HSE06-D3(BJ)": 1.06}, "band_edges_from_the_vacuum_eV": {"r²SCAN+rVV10": {"highest_filled": -5.17, "lowest_empty": -4.59}, "HSE06-D3(BJ)": {"highest_filled": -5.45, "lowest_empty": -4.39}}, "dipole_e_Å": -0.33, "positions_Å": "P4 6.22 4.74 14.85; P5 4.70 6.26 15.05; Ga12 5.27 2.83 13.75; Ga14 8.12 5.69 13.75"}, {"state": "H in the gas", "formula": "H", "bonded_neighbours_Å": {"H1": "none"}, "loewdin_charges_e": {"H1": 0.0, "mean of all atoms": 0.0}, "moments_muB": {"molecule": 1.0, "H1": 1.0}}]}, "run_times": ["relaxations with the learned potential PET-MAD and D3(BJ), 2 runs (71 to 72 atoms): 20 s each on 8 vCPUs (AMD EPYC, Intel Xeon).", "r²SCAN+rVV10 relaxation in our DFT code, with the learned potential PET-MAD choosing the steps, 4 runs (71 to 72 atoms): 51 to 586 s each on 16 vCPUs (AMD EPYC, AMD EPYC 9755, Intel Xeon).", "r²SCAN+rVV10 single point in our DFT code, with a search for lower electronic states, 4 runs (71 to 72 atoms): 87 to 144 s each on 16 vCPUs (AMD EPYC, AMD EPYC 9755, Intel Xeon, Intel Xeon 6975P-C).", "rev-vdW-DF2 single point in our DFT code, with a search for lower electronic states, 2 runs (71 to 72 atoms): 65 to 143 s each on 16 vCPUs (Intel Xeon).", "RPBE single point in our DFT code, with a search for lower electronic states, 2 runs (71 to 72 atoms): 73 to 133 s each on 16 vCPUs (AMD EPYC 9755, Intel Xeon).", "HSE06-D3(BJ) single point in our DFT code, with a search for lower electronic states, 2 runs (71 to 72 atoms): 381 to 770 s each on 16 vCPUs (AMD EPYC, Intel Xeon).", "ωB97M-V single point in our DFT code, with a search for lower electronic states (72 atoms): 1,781 s on 16 vCPUs (Intel Xeon).", "r²SCAN+rVV10 relaxation of a molecule in our DFT code, with the learned potential PET-MAD choosing the steps (1 atoms): 35 s on 8 vCPUs (AMD EPYC).", "r²SCAN+rVV10 single point of a molecule in our DFT code, with a search for lower electronic states (1 atoms): 34 s on 8 vCPUs (AMD EPYC).", "rev-vdW-DF2 single point of a molecule in our DFT code, with a search for lower electronic states (1 atoms): 10 s on 8 vCPUs (AMD EPYC).", "RPBE single point of a molecule in our DFT code, with a search for lower electronic states (1 atoms): 7 s on 8 vCPUs (AMD EPYC).", "HSE06-D3(BJ) single point of a molecule in our DFT code, with a search for lower electronic states (1 atoms): 8 s on 8 vCPUs (AMD EPYC).", "ωB97M-V single point of a molecule in our DFT code, with a search for lower electronic states (1 atoms): 18 s on 8 vCPUs (AMD EPYC)."]}